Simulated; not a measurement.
{"formula": "C14H16N2O8Zn", "space_group": "P-1", "property": "Seebeck coefficient against doping and temperature", "of": {"carriers": "electrons"}, "method": {"name": "Boltzmann equation at a constant relaxation time, on r²SCAN's bands with spin–orbit coupling and without rVV10", "program": "The DFT code and BoltzTraP2 26.3.1", "known_error": "In our only tests with gaps over 1 eV in r²SCAN, on three oxides and TiCoSb, whose gaps reach 2.2 eV, it fell short of all 14 measured coefficients, typically by a third. Our checks add no k-points between the lines that a note describes, so a value can occasionally be off by several times what they show, above all where many bands cross near an edge, as in a supercell."}, "notes": ["Each mass is that of one parabolic band with as many electrons and the same conductivity or Seebeck coefficient.", "While one sign of carrier conducts, the coefficient depends on how the relaxation time changes with energy, and not on its length. The second set of values has scattering in proportion to the density of states, which in doped crystals missed measurements by more, nearly always falling short, and sometimes had the wrong sign.", "The highest power factor is sought among the dopings of 10¹⁷ to 10²¹ per cm³ that give the coefficient the carriers' own sign, and leave the Fermi level within 0.5 eV of the gap.", "Doping only moves the Fermi level in the static crystal's bands, which is crude at 10²¹ per cm³. Phonon drag and polarons are left out, and whether the crystal can be so doped or so heated isn't calculated.", "The remaining notes are on the crystal's structure and ground state.", "The gap in r²SCAN+rVV10 is typically 20 to 30% too narrow, by our tests."], "caution": "Some of these results are doubtful; see the notes after them.", "structure": {"cell": {"a": 5.315, "b": 7.014, "c": 9.787, "alpha": 88.05, "beta": 84.94, "gamma": 74.6}, "sites": [["N", "2i", 0.1411, 0.3222, 0.8315], ["H", "2i", 0.18, 0.8236, 0.4227], ["H", "2i", 0.2539, 0.0479, 0.4398], ["H", "2i", 0.2321, 0.5271, 0.098], ["H", "2i", 0.3473, 0.3842, 0.327], ["H", "2i", 0.3564, 0.794, 0.8485], ["H", "2i", 0.4363, 0.3058, 0.5163], ["H", "2i", 0.5134, 0.7945, 0.9825], ["H", "2i", 0.5146, 0.1797, 0.7547], ["Zn", "1a", 0, 0, 0], ["C", "2i", 0.0322, 0.4687, 0.57], ["C", "2i", 0.0403, 0.944, 0.6955], ["C", "2i", 0.09, 0.9816, 0.4351], ["C", "2i", 0.0959, 0.5539, 0.1883], ["C", "2i", 0.1528, 0.4797, 0.3169], ["C", "2i", 0.2803, 0.3504, 0.5972], ["C", "2i", 0.331, 0.2786, 0.7273], ["O", "2i", 0.1042, 1.0025, 0.1943], ["O", "2i", 0.1836, 0.2372, 0.9523], ["O", "2i", 0.2728, 0.8404, 0.6887], ["O", "2i", 0.3487, 0.782, 0.9503]], "relaxed_in": "r²SCAN+rVV10", "starting_structure": "a measured one from the Crystallography Open Database"}, "values": {"net_doping_per_cm3": [1e+18, 1e+19, 1e+20, 1e+21], "seebeck_coefficient_microvolt_per_K": {"300 K": [-626, -428, -230, -50], "600 K": [-681, -482, -284, -86], "900 K": [-706, -508, -309, -106]}, "seebeck_coefficient_with_scattering_by_density_of_states_microvolt_per_K": {"300 K": [-610, -411, -214, -36], "600 K": [-666, -467, -269, -78], "900 K": [-696, -497, -298, -99]}, "seebeck_coefficient_by_axis_microvolt_per_K": {"best conducting": {"300 K": [-628, -430, -232, -64], "600 K": [-690, -492, -294, -99], "900 K": [-716, -517, -318, -114]}, "second": {"300 K": [-624, -426, -228, -29], "600 K": [-668, -469, -269, -64], "900 K": [-692, -493, -294, -90]}, "third": {"300 K": [-626, -428, -234, -67], "600 K": [-696, -498, -301, -107], "900 K": [-727, -529, -330, -130]}}, "conductivity_over_relaxation_time_1e18_per_ohm_m_s": {"300 K": [0.013, 0.13, 1.3, 9.8], "600 K": [0.011, 0.11, 1.1, 8.3], "900 K": [0.0088, 0.088, 0.87, 7.0]}, "conductivity_over_relaxation_time_by_axis_1e18_per_ohm_m_s": {"best conducting": {"300 K": [0.021, 0.21, 2.1, 17], "600 K": [0.018, 0.18, 1.8, 15], "900 K": [0.016, 0.16, 1.5, 13]}, "second": {"300 K": [0.018, 0.18, 1.7, 12], "600 K": [0.014, 0.14, 1.3, 9.1], "900 K": [0.011, 0.11, 1.0, 7.5]}, "third": {"300 K": [0.00046, 0.0046, 0.044, 0.4], "600 K": [0.0004, 0.004, 0.04, 0.35], "900 K": [0.00036, 0.0036, 0.036, 0.32]}}, "undoped_seebeck_coefficient_microvolt_per_K": {"900 K": 489}, "undoped_seebeck_coefficient_with_scattering_by_density_of_states_microvolt_per_K": {"900 K": 343}, "undoped_seebeck_coefficient_by_axis_microvolt_per_K": {"best conducting": {"900 K": 932}, "second": {"900 K": -1115}, "third": {"900 K": 376}}, "undoped_conductivity_over_relaxation_time_1e18_per_ohm_m_s": {"900 K": 3.8e-05}, "undoped_conductivity_over_relaxation_time_by_axis_1e18_per_ohm_m_s": {"best conducting": {"900 K": 8.4e-05}, "second": {"900 K": 2.3e-05}, "third": {"900 K": 7.8e-06}}, "undoped_carriers_of_each_sign_per_cm3": {"900 K": 1400000000000000.0}, "fermi_level_above_the_conduction_band_bottom_eV": {"300 K": [-0.13, -0.07, -0.01, 0.11], "600 K": [-0.31, -0.19, -0.07, 0.1], "900 K": [-0.51, -0.33, -0.15, 0.08]}, "conductivity_mass_in_electron_masses": {"300 K": [2.1, 2.1, 2.2, 2.9], "600 K": [2.6, 2.6, 2.7, 3.4], "900 K": [3.2, 3.2, 3.3, 4.0]}, "seebeck_mass_in_electron_masses": {"300 K": [2.8, 2.8, 2.7, 1.7], "600 K": [2.1, 2.1, 2.1, 1.5], "900 K": [1.7, 1.7, 1.7, 1.3]}, "highest_power_factor_over_relaxation_time_1e10_W_per_m_K2_s": {"300 K": 7.4, "600 K": 11, "900 K": 11}, "doping_at_that_power_factor_per_cm3": {"300 K": 2e+20, "600 K": 3e+20, "900 K": 4e+20}, "seebeck_coefficient_at_that_power_factor_microvolt_per_K": {"300 K": -175, "600 K": -188, "900 K": -195}, "gap_of_these_bands_eV": 2.05}, "ground_state": {"method": "r²SCAN+rVV10", "program": "dft", "energy_above_hull_meV_per_atom": 235, "magnetic_order": "none"}, "notes_on_the_results": {"notes": ["The bands have a gap of 2.05 eV, against a gap of 2.06 eV without spin–orbit coupling.", "Within 0.3 eV of their bottom, the conduction bands have minima at the zone-boundary point k = (0.5, 0, 0.5) (one valley). Here k is in the reciprocal axes of the conventional cell. Valleys with a barrier of under 15 meV between them count as one. Where two bands cross, the interpolation can make the crossing look like a valley.", "The sums count the calculated bands' states within 1.2 eV of the band edges, with BoltzTraP2's limit on the Fermi function's argument (fd._FD_XMAX) set to 60. For the second set, our script finds the mean squared velocity at each energy in bins of 0.005 meV, on up to eight randomly shifted k-meshes.", "BoltzTraP2 interpolated the bands from 2,121 k-points that symmetry leaves distinct, and misses further points near the edges by about 1 meV. The crystal's lattice planes lie up to 9.7 Å apart, so each k-point near a band edge was put on a line of 12 across the zone, at right angles to those planes. As a check, the sums were repeated with lines of half as many, and with a Fourier series that is smoother from one line to the next, each time with other random shifts. That changes the given tables of Seebeck coefficients and conductivities by 2% or less, with a coefficient's size taken as at least 86 μV/K and at most 500.", "The undoped values hang on the gap, and the coefficient above all on the assumption that electrons and holes have the same relaxation time. At 900 K they hold only for a perfect crystal, since a real one's defects can outnumber so few carriers. At 300 and 600 K so few carriers cross the gap that they aren't given.", "The values without an axis are for grains of all orientations side by side. In so low a symmetry the axes are the conductivity's principal ones, which are found anew at each doping and temperature. It can conduct under 5% as well along the third as it does at best, so the coefficient there is of little use.", "The remaining notes are on the crystal's structure and ground state.", "Its volume ends 6% smaller than in the measured structure from which it began. The calculation leaves out thermal and zero-point expansion."]}, "run_times": {"this_property": ["r²SCAN single point, 2 runs (41 atoms): 5 s (30 k-points) and 13 s (126 k-points) on 16 vCPUs (AMD EPYC).", "r²SCAN single point with band energies, 3 runs (41 atoms, 30 k-points): from 9 s (bands at 15 k-points) to 12 s (bands at 115 k-points) on 16 vCPUs (AMD EPYC), summing to 31 s.", "r²SCAN+SOC single point with band energies, 4 runs (41 atoms, 30 k-points): from 35 s (bands at 64 k-points) to 1.7 min (bands at 264 k-points) on 16 vCPUs (AMD EPYC), summing to 4.2 min.", "r²SCAN+SOC single point with band energies, 7 runs (41 atoms, 30 k-points): from 88 s to 3.5 min (both of those: bands at 219 k-points) on 16 vCPUs (Intel Xeon), summing to 15 min.", "BoltzTraP2, band interpolation and Boltzmann transport, 3 runs (41 atoms, 8 bands): from 27 s (1,686 irreducible k-points) to 31 s (2,121 irreducible k-points) on 4 vCPUs (AMD EPYC), summing to 85 s.", "BoltzTraP2, band interpolation and search for valleys (41 atoms, 8 bands, 593 irreducible k-points): 4 s on 4 vCPUs (Intel Xeon).", "Together these used 5.4 vCPU-hours."]}}